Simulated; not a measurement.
{"formula": "Tl2SnCl5F", "space_group": "I4mm", "property": "effective masses", "method": {"name": "r²SCAN+rVV10 without spin–orbit coupling or phonons, as the bare bands' conductivity masses, averaged over each edge's carriers at 300 K", "program": "The DFT code and BoltzTraP2 26.3.1", "known_error": "In our tests against HSE06 with spin–orbit coupling, r²SCAN's mean masses were 8% off for the electrons of 12 semiconductors and 13% off for the holes of nine, which were mostly too light."}, "notes": ["A carrier's mass is the harmonic mean over directions.", "The distance to the next band is the least at one k-point, among the states within 0.1 eV of the edge.", "Coordinates of k are in the reciprocal axes of the conventional cell.", "The remaining notes are on the crystal's structure and ground state.", "Without spin–orbit coupling, the gap in r²SCAN+rVV10 of a halide of Tl or Pb is typically about 10% too narrow."], "structure": {"cell": {"a": 6.979, "c": 9.506}, "sites": [["Tl", "4b", 0, 0.5, 0], ["Sn", "2a", 0, 0, 0.2469], ["Cl", "2a", 0, 0, 0.5015], ["Cl", "8c", 0.2473, 0.2473, 0.2472], ["F", "2a", 0, 0, 0.04]], "relaxed_in": "r²SCAN+rVV10", "starting_structure": "a calculated one from the Alexandria database"}, "values": {"electron_mass_mₑ": 0.52, "electron_masses_by_direction_mₑ": {"in the ab plane": 0.5, "along c": 0.59}, "electron_density_of_states_mass_mₑ": 0.51, "effective_density_of_conduction_states_at_300_K_per_cm3": 9.2e+18, "conduction_bottom_at": "Γ", "distance_to_the_next_conduction_band_eV": 3.41, "hole_mass_mₑ": 0.84, "hole_masses_by_direction_mₑ": {"in the ab plane": 1.2, "along c": 0.54}, "hole_density_of_states_mass_mₑ": 0.86, "effective_density_of_valence_states_at_300_K_per_cm3": 2e+19, "valence_top_at": "zone-boundary point k = (0, 0, 1)", "distance_to_the_next_valence_band_eV": 0.17}, "ground_state": {"method": "r²SCAN+rVV10", "program": "dft", "energy_above_hull_meV_per_atom": 20, "magnetic_order": "none"}, "run_times": {"this_property": ["r²SCAN+rVV10 single point with band energies, 2 runs (9 atoms, 75 k-points): 11 s (bands at 19 k-points) and 17 s (bands at 30 k-points) on 4 vCPUs (Intel Xeon).", "r²SCAN+rVV10 single point with band energies, 4 runs (9 atoms, 75 k-points): from 13 s (bands at 100 k-points) to 43 s (bands at 320 k-points) on 16 vCPUs (Intel Xeon), summing to 96 s.", "BoltzTraP2, band interpolation and Boltzmann transport (9 atoms, 4 bands, 238 irreducible k-points): 8 s on 4 vCPUs (AMD EPYC).", "Together these used 28 vCPU-minutes."]}}